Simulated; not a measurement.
{"subject": "A step of wet etching: the Ge–Si bond of Ge(OSiH₃)(SiH₃)₂–SiH₃, attacked in water by HF₂⁻, with 3 further water molecules", "context": "The cluster is a free molecule that stands for one site of SiGe under its native oxide, with no lattice to hold it. The etchant is met in buffered and dilute HF. Clusters and etchants are crossed systematically, so this needn't be a workable etch, and one step's rate isn't a film's etch rate.", "cluster_smiles": "[SiH3][O][Ge:1]([SiH3])([SiH3])[SiH3:2]", "etchant_smiles": "[F-:3].F", "numbered_atoms": "1 is the centre, 2 leaves it, and 3 or an atom like it attacks. Protons on N, O, S and halogens are free to move, so the names are of the starting forms.", "total_charge": -1, "method": {"search": "A learned potential (OrbMol-v2), with a correction for the solvent that we fitted to DFT, searched at random for the complexes, intermediates and saddles, with protons passing directly or by way of the other molecules. It kept only paths on which the named etchant breaks the named bond, though a water may bind the centre too, and which leave the cluster's other bonds whole. So an attack by another of the molecules, on another bond or on a capping group may be faster. Most of that search ran on a quicker network that we taught to copy the potential, which then refined the lowest. All structures are closed shells, so no path by way of radicals, or of the solid's own electrons and holes, was searched.", "structures_and_vibrations": "B3LYP-D4 in PySCF, in a C-PCM continuum of water with SMD's radii (but at least 2 Å for metals), then converged the lowest candidates, followed each saddle downhill to both its ends by relaxations in short steps, and gave the vibrations, by differences of its forces. Its basis is def2-SVP on H to F, and def2-TZVP on heavier atoms without the main groups' f functions, with diffuse functions on N, chalcogens and halogens. Every structure, vibration and energy here is from DFT or beyond. ", "energies": "Final energies are single points by PySCF, in the def2-TZVPD basis with density fitting, in SMD's continuum of water at 25 °C, with SMD18's radii for Br and I and at least 2 Å for each metal. Elements past Kr have def2's scalar-relativistic core potentials, and there is no other relativity, no spin–orbit coupling and no counterpoise correction. The second continuum is C-PCM, with 1.2 times the van der Waals radii (1.32 Å for H, and at least 2.4 Å for metals) and no surface tensions. The values in a vacuum are on the same structures. There most ions with two or more negative charges don't bind their last electrons, which only the basis holds in. CCSD(T) is a composite estimate of its basis limit in a vacuum, with ωB97M-V's solvation energy added: Hartree–Fock in quadruple zeta, MP2's correlation extrapolated from triple and quadruple zeta (both by PySCF), and Psi4's DLPNO-CCSD(T) less its local MP2 in triple zeta, with its normal cut-offs, but for a tight one on pairs and looser ones on triples. The bases are jun-cc-pV(n+d)Z for H, B to F and Al to Cl, cc-pwCVnZ for the d block, and aug-cc-pwCVnZ less its highest diffuse shell for the heavier p block, with core potentials from Cu on. The d block's outer cores and the heavier p block's d shells are correlated, and other cores are frozen. On 14 small reactions of ours, the local approximation was 0.014 eV (0.6% of their mean size) from canonical CCSD(T) on average, and at most 0.04 eV (3%), and bound every complex a little too weakly.", "charges_and_bond_orders": "Charges, Wiberg's bond orders (both in intrinsic atomic orbitals) and frontier levels are ωB97M-V's in SMD. Atoms are numbered by their lines in that point's own structure, and angles are in degrees.", "free_energies": "A free energy adds to each method's energy the zero-point and thermal terms of a rigid rotor and harmonic oscillator, with Grimme's free-rotor entropy for soft modes, at 1 mol/L. Each state is the lowest arrangement that was found for it, with no symmetry number or entropy of conformers, so values are for one bond. Changes of conformer and of hydrogen bonds, the moves of protons away from an intermediate's centre or within the reactants' and products' complexes, and a metal's uptake of water are all taken to be fast.", "barriers_and_rates": "The barrier is the largest rise in free energy along the path, from the separate reactants, their complex, or any intermediate that is reached before that rise's top. B3LYP-D4, with estimated thermal terms, judges which minima off the path are so reached. But where such a minimum seemed deep enough to raise the barrier, and its way in lay within about 30 kJ/mol of that top, ωB97M-V at 25 °C settles it for all methods. Every method's barrier is along the path that is lowest by ωB97M-V, which needn't be its own lowest. Rates are Eyring's, with no tunnelling or recrossing. The continuum is that of pure water at 25 °C at every temperature, which is a rough stand-in for a hot or concentrated bath, and its own entropy is counted in the energy. Bringing molecules together costs a gas's entropy here, so a barrier from the separate reactants probably grows too fast with temperature, by roughly 15 kJ/mol in 100 K, and these rates give no reliable activation energy."}, "known_errors": "These calculations missed their check against measurements, in every method. On 31 measured rates of molecules in water, ωB97M-V's barriers are 13 kJ/mol (17%) off on average, which is over a hundredfold in rate. It orders 49 of 53 clearly different pairs of molecules' rates rightly, but its differences are about as far off as the measured ones are large. Against 19 etch rates of Si, Ge and their compounds, each taken as one site's barrier, it's 27 kJ/mol (30%) off, and orders only 16 of 21 clear pairs rightly, so it doesn't predict selectivities. Its 22 activation energies are 30 kJ/mol (51%) too low on average. No molecule tested an oxidation, fluoride's attack on Si, or any bond of Si or Ge but Si–O, and nothing tested HfO₂, ZrO₂, a low-k film or any III–V compound but AlN. For bonds of Ge, ωB97M-V rightly makes SiGe slower than Si in TMAH, but with a barrier 40 kJ/mol (46%) too high. That of Ge in H₂O₂ is 57 (83%) too high, which wrongly makes it slower than Si there, though it really etches far faster. In our own tests, three new searches in place of the one, with an earlier and less thorough way of following them up, moved 102 barriers by 4 kJ/mol (6%) on average, 13 of them by over 10, and by at most 26. Converging and vibrating the structures again in a triple-zeta basis on every atom moved 21 smaller cases' barriers by 1.2 kJ/mol (1.4%) on average, and by at most 4. The forces leave out the grid's response. Adding it, on a finer grid, moved 34 structures' free energies by 0.3 kJ/mol on average (0.4% of a typical barrier), and by at most 3.", "separate_reactants": {"about": "The zero of every level is the cluster alone at 1 mol/L, and the etchant together with its waters at 1 mol/L, each in the continuum. The etchant's waters are arranged as in a further search, for forms with fewer hydrogen bonds, whose softer vibrations lower the free energy. ", "cluster": {"centre": "Ge3", "centre's_charge": 0.31, "centre's_neighbours": [{"atoms": "Ge3–Si6", "group": "SiH₃, which leaves", "length_ang": 2.404, "bond_order": 0.96, "charge": 0.43}, {"atoms": "Ge3–O2", "group": "O(Si)", "length_ang": 1.848, "bond_order": 0.69, "charge": -0.98, "hydrogen_bonds_accepted": 0, "angle_from_the_leaving_atom": 106}, {"atoms": "Ge3–Si4", "group": "SiH₃", "length_ang": 2.397, "bond_order": 0.97, "charge": 0.45, "angle_from_the_leaving_atom": 114}, {"atoms": "Ge3–Si5", "group": "SiH₃", "length_ang": 2.403, "bond_order": 0.96, "charge": 0.43, "angle_from_the_leaving_atom": 114}], "highest_filled_eV": -9.372, "lowest_empty_eV": 0.672}, "etchant_with_its_waters": {"molecules": "HF₂⁻ + 3 H₂O", "highest_filled_eV": -11.33, "imaginary_modes_counted_as_real_per_cm": ["52i"]}}, "mechanism": "associative: the centre takes a new group, and the bond breaks afterwards", "lowest_path_found": [{"point": "the reactants' complex", "molecules": "GeSi₄H₁₂O + HF₂⁻ + 3 H₂O", "free_energy_at_25_C_kJ_per_mol": {"ωB97M-V": 39.2, "PBE0-D3(BJ)": 38.1, "r²SCAN-D4": 34.0, "LC-ωPBE-D3(BJ)": 42.4, "ωB97M-V in C-PCM": 42.9}, "energy_without_thermal_terms_by_ωB97M-V_kJ_per_mol": -35.9, "centre": "Ge3", "centre's_charge": 0.28, "centre's_neighbours": [{"atoms": "Ge3–Si6", "group": "SiH₃, which leaves", "length_ang": 2.402, "bond_order": 0.97, "charge": 0.45}, {"atoms": "Ge3–O2", "group": "O(Si)", "length_ang": 1.871, "bond_order": 0.66, "charge": -0.94, "hydrogen_bonds_accepted": 2, "angle_from_the_leaving_atom": 104}, {"atoms": "Ge3–Si4", "group": "SiH₃", "length_ang": 2.402, "bond_order": 0.96, "charge": 0.44, "angle_from_the_leaving_atom": 114}, {"atoms": "Ge3–Si5", "group": "SiH₃", "length_ang": 2.405, "bond_order": 0.96, "charge": 0.44, "angle_from_the_leaving_atom": 113}]}, {"point": "saddle 1", "what": "Between the two ends of its descents, Ge3–F7 forms, H25 moves from F7 to O9 and H27 moves from O9 to F8.", "unstable_mode_per_cm": "186i", "that_mode_mostly_changes": ["F7–H25", "F8–H27", "O9–H25", "O9–H27"], "free_energy_at_25_C_kJ_per_mol": {"ωB97M-V": 47.2, "PBE0-D3(BJ)": 50.6, "r²SCAN-D4": 38.7, "LC-ωPBE-D3(BJ)": 49.8, "ωB97M-V in C-PCM": 47.2}, "energy_without_thermal_terms_by_ωB97M-V_kJ_per_mol": -23.5, "centre": "Ge3", "centre's_charge": 0.3, "centre's_neighbours": [{"atoms": "Ge3–Si6", "group": "SiH₃, which leaves", "length_ang": 2.389, "bond_order": 0.96, "charge": 0.45}, {"atoms": "Ge3–O2", "group": "O(Si)", "length_ang": 1.904, "bond_order": 0.59, "charge": -0.98, "hydrogen_bonds_accepted": 1, "angle_from_the_leaving_atom": 102}, {"atoms": "Ge3–Si4", "group": "SiH₃", "length_ang": 2.393, "bond_order": 0.97, "charge": 0.45, "angle_from_the_leaving_atom": 123}, {"atoms": "Ge3–Si5", "group": "SiH₃", "length_ang": 2.396, "bond_order": 0.96, "charge": 0.45, "angle_from_the_leaving_atom": 114}, {"atoms": "Ge3–F7", "group": "F", "length_ang": 2.582, "bond_order": 0.1, "charge": -0.65, "hydrogen_bonds_accepted": 1, "angle_from_the_leaving_atom": 75}], "other_changing_bonds": [{"atoms": "F7–H25", "length_ang": 1.224, "bond_order": 0.33}, {"atoms": "F8–H27", "length_ang": 1.243, "bond_order": 0.32}, {"atoms": "O9–H25", "length_ang": 1.133, "bond_order": 0.5}, {"atoms": "O9–H27", "length_ang": 1.12, "bond_order": 0.52}]}, {"point": "intermediate 1", "what": "an adduct", "molecules": "GeSi₄H₁₂OF⁻ + HF + 3 H₂O", "free_energy_at_25_C_kJ_per_mol": {"ωB97M-V": 44.3, "PBE0-D3(BJ)": 50.7, "r²SCAN-D4": 39.9, "LC-ωPBE-D3(BJ)": 50.0, "ωB97M-V in C-PCM": 43.6}, "energy_without_thermal_terms_by_ωB97M-V_kJ_per_mol": -30.8, "centre": "Ge3", "centre's_charge": 0.32, "centre's_neighbours": [{"atoms": "Ge3–Si6", "group": "SiH₃, which leaves", "length_ang": 2.384, "bond_order": 0.96, "charge": 0.44}, {"atoms": "Ge3–O2", "group": "O(Si)", "length_ang": 1.941, "bond_order": 0.54, "charge": -1.0, "hydrogen_bonds_accepted": 1, "angle_from_the_leaving_atom": 100}, {"atoms": "Ge3–Si4", "group": "SiH₃", "length_ang": 2.39, "bond_order": 0.97, "charge": 0.44, "angle_from_the_leaving_atom": 123}, {"atoms": "Ge3–Si5", "group": "SiH₃", "length_ang": 2.39, "bond_order": 0.97, "charge": 0.44, "angle_from_the_leaving_atom": 115}, {"atoms": "Ge3–F7", "group": "F", "length_ang": 2.355, "bond_order": 0.16, "charge": -0.69, "hydrogen_bonds_accepted": 1, "angle_from_the_leaving_atom": 78}]}, {"point": "saddle 2", "what": "Between the two ends of its descents, Ge3–F8 forms, Ge3–Si6 breaks, H24 moves from F8 to O10 and H27 moves from O10 to Si6.", "unstable_mode_per_cm": "77i", "that_mode_mostly_changes": ["O10–H24", "F8–H24", "Ge3–F8"], "free_energy_at_25_C_kJ_per_mol": {"ωB97M-V": 155.3, "PBE0-D3(BJ)": 161.3, "r²SCAN-D4": 148.6, "LC-ωPBE-D3(BJ)": 175.4, "ωB97M-V in C-PCM": 153.9}, "energy_without_thermal_terms_by_ωB97M-V_kJ_per_mol": 88.9, "centre": "Ge3", "centre's_charge": 0.84, "centre's_neighbours": [{"atoms": "Ge3–Si6", "group": "SiH₃, which leaves", "length_ang": 3.457, "bond_order": 0.11, "charge": -0.26}, {"atoms": "Ge3–O2", "group": "O(Si)", "length_ang": 1.846, "bond_order": 0.67, "charge": -0.99, "hydrogen_bonds_accepted": 0, "angle_from_the_leaving_atom": 176}, {"atoms": "Ge3–Si4", "group": "SiH₃", "length_ang": 2.396, "bond_order": 0.94, "charge": 0.45, "angle_from_the_leaving_atom": 77}, {"atoms": "Ge3–Si5", "group": "SiH₃", "length_ang": 2.4, "bond_order": 0.93, "charge": 0.43, "angle_from_the_leaving_atom": 77}, {"atoms": "Ge3–F7", "group": "F", "length_ang": 1.836, "bond_order": 0.55, "charge": -0.62, "hydrogen_bonds_accepted": 0, "angle_from_the_leaving_atom": 79}, {"atoms": "Ge3–F8", "group": "F", "length_ang": 2.88, "bond_order": 0.05, "charge": -0.6, "hydrogen_bonds_accepted": 2, "angle_from_the_leaving_atom": 94}], "other_changing_bonds": [{"atoms": "F8–H24", "length_ang": 1.149, "bond_order": 0.4}, {"atoms": "O10–H24", "length_ang": 1.205, "bond_order": 0.43}], "other_imaginary_modes_counted_as_real_per_cm": ["9i"]}, {"point": "the products' complex", "molecules": "GeSi₃H₉OF₂⁻ + SiH₄ + 3 H₂O", "free_energy_at_25_C_kJ_per_mol": {"ωB97M-V": -5.3, "PBE0-D3(BJ)": 26.1, "r²SCAN-D4": 2.9, "LC-ωPBE-D3(BJ)": 13.8, "ωB97M-V in C-PCM": 0.3}, "energy_without_thermal_terms_by_ωB97M-V_kJ_per_mol": -73.3, "centre": "Ge3", "centre's_charge": 0.9, "centre's_neighbours": [{"atoms": "Ge3–Si6", "group": "SiH₄, which leaves", "length_ang": 4.138, "bond_order": 0, "charge": 0.58}, {"atoms": "Ge3–O2", "group": "O(Si)", "length_ang": 1.837, "bond_order": 0.68, "charge": -0.95, "hydrogen_bonds_accepted": 1}, {"atoms": "Ge3–Si4", "group": "SiH₃", "length_ang": 2.392, "bond_order": 0.94, "charge": 0.41}, {"atoms": "Ge3–Si5", "group": "SiH₃", "length_ang": 2.392, "bond_order": 0.94, "charge": 0.42}, {"atoms": "Ge3–F7", "group": "F", "length_ang": 2.035, "bond_order": 0.33, "charge": -0.65, "hydrogen_bonds_accepted": 1}, {"atoms": "Ge3–F8", "group": "F", "length_ang": 1.949, "bond_order": 0.4, "charge": -0.63, "hydrogen_bonds_accepted": 1}]}], "barrier": {"at_25_C_kJ_per_mol": {"ωB97M-V": 155.3, "PBE0-D3(BJ)": 161.3, "r²SCAN-D4": 148.6, "LC-ωPBE-D3(BJ)": 175.4, "ωB97M-V in C-PCM": 153.9}, "range_over_the_methods_kJ_per_mol": 26.8, "that_range_as_percent_of_ωB97M-V's_barrier": 17, "by_ωB97M-V_it_runs": "from the separate reactants to saddle 2", "its_parts_by_ωB97M-V_kJ_per_mol": {"energy_in_a_vacuum": 42.9, "the_continuum": 46.0, "zero_point_energy": 3.3, "thermal_enthalpy": -5.3, "minus_T_times_entropy": 68.3}, "the_same_rise_by_the_structures'_B3LYP-D4_kJ_per_mol": 177.1}, "rates": [{"celsius": 25, "barrier_by_ωB97M-V_kJ_per_mol": 155.3, "log10_of_the_rate_per_second_with_1_mol_per_L_of_etchant": {"ωB97M-V": -14.4, "PBE0-D3(BJ)": -15.5, "r²SCAN-D4": -13.2, "LC-ωPBE-D3(BJ)": -17.9, "ωB97M-V in C-PCM": -14.2}, "log10_of_the_dilute_rate_constant_from_the_separate_reactants_by_ωB97M-V_L_per_mol_s": -14.4}, {"celsius": 80, "barrier_by_ωB97M-V_kJ_per_mol": 167.0, "log10_of_the_rate_per_second_with_1_mol_per_L_of_etchant": {"ωB97M-V": -11.8, "PBE0-D3(BJ)": -12.7, "r²SCAN-D4": -10.8, "LC-ωPBE-D3(BJ)": -14.8, "ωB97M-V in C-PCM": -11.6}}], "another_path": {"mechanism": "direct: no adduct of the new group was found to lie on the path", "points": ["the reactants' complex", {"point": "saddle 3", "what": "Between the two ends of its descents, Ge3–F7 forms, Ge3–F8 forms, Ge3–Si6 breaks, H24 moves from F8 to O10 and H27 moves from O10 to Si6.", "unstable_mode_per_cm": "797i", "that_mode_mostly_changes": ["Si6–H27", "O10–H27", "F8–H24", "O10–H24"], "free_energy_at_25_C_kJ_per_mol": {"ωB97M-V": 162.1, "PBE0-D3(BJ)": 166.6, "r²SCAN-D4": 152.2, "LC-ωPBE-D3(BJ)": 177.4, "ωB97M-V in C-PCM": 164.4}, "energy_without_thermal_terms_by_ωB97M-V_kJ_per_mol": 103.6, "centre": "Ge3", "centre's_charge": 0.84, "centre's_neighbours": [{"atoms": "Ge3–Si6", "group": "SiH₃, which leaves", "length_ang": 3.52, "bond_order": 0.07, "charge": -0.1}, {"atoms": "Ge3–O2", "group": "O(Si)", "length_ang": 1.809, "bond_order": 0.73, "charge": -0.97, "hydrogen_bonds_accepted": 0, "angle_from_the_leaving_atom": 72}, {"atoms": "Ge3–Si4", "group": "SiH₃", "length_ang": 2.407, "bond_order": 0.93, "charge": 0.46, "angle_from_the_leaving_atom": 81}, {"atoms": "Ge3–Si5", "group": "SiH₃", "length_ang": 2.408, "bond_order": 0.94, "charge": 0.45, "angle_from_the_leaving_atom": 89}, {"atoms": "Ge3–F7", "group": "F", "length_ang": 1.857, "bond_order": 0.52, "charge": -0.59, "hydrogen_bonds_accepted": 1, "angle_from_the_leaving_atom": 167}], "other_changing_bonds": [{"atoms": "Si6–H27", "length_ang": 1.979, "bond_order": 0.41}, {"atoms": "F8–H24", "length_ang": 1.212, "bond_order": 0.34}, {"atoms": "O10–H24", "length_ang": 1.143, "bond_order": 0.49}, {"atoms": "O10–H27", "length_ang": 1.137, "bond_order": 0.5}]}, "the products' complex"], "barrier_at_25_C_kJ_per_mol": {"ωB97M-V": 162.1, "PBE0-D3(BJ)": 166.6, "r²SCAN-D4": 152.2, "LC-ωPBE-D3(BJ)": 177.4, "ωB97M-V in C-PCM": 164.4}}, "net_reaction": {"about": "That bond's reaction with the neutral reagent, between separate molecules in the continuum with no explicit water, each at 1 mol/L but for water, which is pure. Against eight measured equilibria, ωB97M-V's net reactions are 28 kJ/mol (109%) too favourable for the four in which HF replaces a borate's OH, and 6 (47%) off on average for the rest. Against the NBS tables (Wagman et al., J. Phys. Chem. Ref. Data 11, Suppl. 2, 1982), ωB97M-V in SMD hydrates a lone HF 14 kJ/mol (43%) too weakly, and a water 4 kJ/mol (16%) too strongly, which by itself makes the side with HF too high.", "smiles": "F + [SiH3][O][Ge]([SiH3])([SiH3])[SiH3] >> [F][Ge]([SiH3])([SiH3])[O][SiH3] + [SiH4]", "free_energy_at_25_C_kJ_per_mol": {"ωB97M-V": -55.4, "PBE0-D3(BJ)": -35.5, "r²SCAN-D4": -52.0, "LC-ωPBE-D3(BJ)": -42.8, "CCSD(T)": -43.5, "ωB97M-V in C-PCM": -54.7}, "energy_without_thermal_terms_by_ωB97M-V_kJ_per_mol": -45.2}, "other_saddles_or_held_points": {"about": "These are the structures' own B3LYP-D4 energies, with no thermal terms, above the reactants' complex. None is on the paths above.", "list": [{"between": ["an adduct", "a side reaction's product"], "is_a_saddle": true, "energy_kJ_per_mol": 49.3, "changing_bonds_ang": ["O–Ge 1.94", "Ge–F 3.23", "Ge–O 2.86", "F–H 1.39", "O–H 1.04"]}, {"between": ["the reactants' complex", "an adduct"], "is_a_saddle": false, "energy_kJ_per_mol": 55.0, "changing_bonds_ang": ["Ge–F 3.77"]}, {"between": ["the products' complex", "an intermediate with the bond broken and a new group on the centre"], "is_a_saddle": false, "energy_kJ_per_mol": 146.2, "changing_bonds_ang": ["Ge–F 3.37"]}, {"between": ["the reactants' complex", "an intermediate with the bond broken and a new group on the centre"], "is_a_saddle": true, "energy_kJ_per_mol": 147.1, "changing_bonds_ang": ["Ge–Si 3.19", "Ge–F 1.85"]}, {"between": ["the products' complex", "a side reaction's product"], "is_a_saddle": true, "energy_kJ_per_mol": 150.4, "changing_bonds_ang": ["Ge–Si 3.40", "Ge–F 3.01", "Si–H 2.45", "F–H 1.07", "O–H 1.31"]}]}, "starts_in_the_search": 7728, "series": ["Ge–SiH₃, with SiH₃ or OSiH₃ on the centre, in which what changes is the number of OSiH₃ groups on the centre", "Ge(OSiH₃)(SiH₃)₂–SiH₃ with each etchant"], "structures_ang": {"the separate cluster": ["Si 0.336 2.557 1.020", "O -0.371 1.078 1.018", "Ge -0.177 -0.430 -0.033", "Si -1.514 -2.044 1.130", "Si -1.039 0.169 -2.195", "Si 2.171 -0.946 -0.047", "H 1.813 2.440 1.153", "H 0.043 3.295 -0.238", "H -0.200 3.324 2.171", "H -2.918 -1.567 1.206", "H -0.985 -2.236 2.505", "H -1.470 -3.336 0.399", "H -0.219 1.256 -2.787", "H -0.996 -1.019 -3.085", "H -2.444 0.635 -2.061", "H 2.930 0.129 -0.736", "H 2.665 -1.077 1.348", "H 2.375 -2.229 -0.767"], "the reactants' complex": ["Si -1.162 -1.805 -0.680", "O -0.383 -0.589 0.130", "Ge 0.614 -0.635 1.711", "Si 2.679 -1.690 1.081", "Si -0.692 -1.899 3.285", "Si 0.853 1.671 2.340", "F -0.718 3.021 -2.111", "F -1.730 2.265 -4.037", "O -0.114 -0.034 -4.115", "O 1.055 1.002 -1.763", "O -1.921 1.831 0.011", "H -0.198 -2.594 -1.485", "H -2.172 -1.185 -1.567", "H -1.828 -2.709 0.293", "H 3.403 -0.846 0.098", "H 3.517 -1.876 2.292", "H 2.383 -3.012 0.473", "H -0.633 -3.353 2.992", "H -0.136 -1.648 4.639", "H -2.102 -1.437 3.231", "H 1.920 1.729 3.372", "H 1.254 2.480 1.164", "H -0.410 2.194 2.914", "H -1.271 2.634 -3.146", "H -0.752 0.701 -4.213", "H 0.382 0.220 -3.304", "H 0.484 1.798 -1.855", "H 0.607 0.470 -1.076", "H -1.421 0.995 0.070", "H -1.508 2.302 -0.746"], "saddle 1": ["Si -2.067 -2.395 -1.869", "O -0.996 -1.215 -1.498", "Ge -0.853 -0.030 -0.015", "Si 0.004 1.853 -1.218", "Si -3.107 0.333 0.712", "Si 0.449 -1.315 1.522", "F -0.695 1.408 2.124", "F 2.955 1.833 0.734", "O 1.401 2.449 2.403", "O 3.321 -0.412 -0.554", "O 1.618 -1.596 -2.416", "H -2.618 -3.025 -0.638", "H -3.207 -1.870 -2.666", "H -1.374 -3.436 -2.672", "H 1.292 1.548 -1.887", "H 0.154 3.050 -0.358", "H -1.000 2.157 -2.274", "H -4.065 -0.328 -0.218", "H -3.330 -0.223 2.070", "H -3.415 1.786 0.722", "H 0.949 -2.546 0.853", "H -0.422 -1.731 2.652", "H 1.606 -0.565 2.065", "H 3.604 -1.054 0.113", "H 0.389 1.959 2.260", "H 1.275 3.409 2.347", "H 2.125 2.155 1.601", "H 3.147 0.426 -0.049", "H 0.693 -1.475 -2.113", "H 2.168 -1.151 -1.734"], "intermediate 1": ["Si -1.961 -2.496 -1.701", "O -1.094 -1.125 -1.515", "Ge -0.940 0.050 0.022", "Si -0.031 1.941 -1.121", "Si -3.220 0.330 0.683", "Si 0.348 -1.338 1.471", "F -0.704 1.399 1.938", "F 3.337 1.533 1.180", "O 1.465 2.516 2.278", "O 3.291 -0.538 -0.610", "O 1.433 -1.052 -2.644", "H -2.382 -3.044 -0.380", "H -3.189 -2.265 -2.510", "H -1.140 -3.524 -2.397", "H 1.446 2.019 -1.009", "H -0.612 3.188 -0.561", "H -0.388 1.865 -2.563", "H -4.142 -0.391 -0.238", "H -3.439 -0.197 2.055", "H -3.589 1.770 0.664", "H 0.778 -2.580 0.770", "H -0.496 -1.742 2.628", "H 1.553 -0.652 1.993", "H 3.475 -1.326 -0.077", "H 0.555 2.045 2.132", "H 1.351 3.430 1.973", "H 2.493 1.958 1.643", "H 3.242 0.198 0.037", "H 0.531 -1.112 -2.256", "H 2.028 -0.858 -1.887"], "saddle 2": ["Si -2.226 1.187 -3.470", "O -1.486 0.199 -2.392", "Ge 0.095 0.222 -1.439", "Si 0.134 -1.986 -0.512", "Si 0.423 2.514 -0.805", "Si 3.145 0.138 0.185", "F 1.234 0.069 -2.870", "F -1.428 0.531 0.986", "O -0.038 -1.598 3.736", "O 0.541 0.544 2.273", "O -2.451 -1.544 2.407", "H -2.762 0.376 -4.594", "H -3.357 1.908 -2.829", "H -1.280 2.194 -4.020", "H -1.201 -2.596 -0.755", "H 0.439 -2.019 0.930", "H 1.155 -2.752 -1.269", "H -0.784 3.261 -1.259", "H 1.601 3.027 -1.546", "H 0.600 2.715 0.646", "H 3.584 -1.075 -0.620", "H 4.148 0.003 1.326", "H 3.876 1.205 -0.613", "H -0.472 0.564 1.623", "H 0.472 -2.386 3.492", "H -0.919 -1.715 3.300", "H 1.299 0.397 1.622", "H 0.468 -0.280 2.842", "H -2.623 -2.296 1.820", "H -2.188 -0.808 1.808"], "the products' complex": ["Si -0.999 -3.422 0.091", "O -0.062 -2.118 -0.285", "Ge -0.430 -0.335 -0.041", "Si 0.710 0.593 1.846", "Si -2.207 0.503 -1.407", "Si 1.051 3.288 -1.384", "F -1.876 -0.917 1.266", "F 0.954 0.097 -1.344", "O -3.470 0.862 2.437", "O 3.555 -0.151 -0.879", "O 2.671 -2.525 0.376", "H -0.364 -4.587 -0.579", "H -1.038 -3.700 1.548", "H -2.384 -3.284 -0.423", "H 2.034 1.159 1.490", "H -0.135 1.665 2.430", "H 0.889 -0.483 2.854", "H -3.141 -0.613 -1.704", "H -2.936 1.551 -0.649", "H -1.711 1.079 -2.681", "H 1.056 4.774 -1.386", "H 0.776 2.809 -2.758", "H -0.013 2.826 -0.460", "H 3.795 0.530 -0.233", "H -3.650 1.520 1.750", "H -2.878 0.206 1.997", "H 2.373 2.806 -0.921", "H 2.601 0.014 -1.072", "H 3.097 -1.729 -0.010", "H 1.729 -2.419 0.130"], "saddle 3": ["Si 2.586 -0.980 -2.640", "O 1.451 -0.032 -1.930", "Ge -0.002 -0.095 -0.853", "Si -0.133 -2.156 0.385", "Si -0.490 2.238 -0.515", "Si 2.852 0.270 1.175", "F -1.255 -0.501 -2.161", "F -1.630 -0.206 1.991", "O -3.891 0.669 0.985", "O 0.236 1.070 2.654", "O -3.970 -0.543 -1.514", "H 3.914 -0.334 -2.507", "H 2.636 -2.334 -2.035", "H 2.271 -1.124 -4.086", "H 0.438 -2.085 1.742", "H 0.649 -3.129 -0.422", "H -1.550 -2.586 0.390", "H -1.554 2.437 0.493", "H -0.950 2.728 -1.840", "H 0.748 2.946 -0.120", "H 3.092 -1.040 0.459", "H 3.874 0.143 2.289", "H 3.571 1.230 0.255", "H -0.673 0.442 2.357", "H -3.026 0.378 1.375", "H -3.795 1.625 0.861", "H 1.141 0.754 2.043", "H 0.453 0.876 3.581", "H -3.032 -0.555 -1.782", "H -3.960 -0.108 -0.630"]}, "run_times": ["search by a learned potential (OrbMol-v2) plus a model of solvation (30 atoms): 616 s on 32 vCPUs (AMD EPYC).", "convergence of saddles, with the descents to their ends, by B3LYP-D4 in C-PCM water, in PySCF, 11 runs (30 atoms): 117 to 2,964 s each on 16 vCPUs (AMD EPYC, Intel Xeon).", "relaxation of the lowest candidates by B3LYP-D4 in C-PCM water, in PySCF, 3 runs (30 atoms): 509 to 576 s each on 16 vCPUs (AMD EPYC).", "vibrations by B3LYP-D4 in C-PCM water, in PySCF, 6 runs (30 atoms): 669 to 975 s each on 32 vCPUs (AMD EPYC).", "def2-TZVPD single points in PySCF, in four functionals in SMD water, and in ωB97M-V also in C-PCM and a vacuum, 10 runs (30 atoms): 542 to 1,314 s each on 8 vCPUs (AMD EPYC, Intel Xeon).", "search by a learned potential (OrbMol-v2) plus a model of solvation, 3 runs (12 to 18 atoms): 31 to 333 s each on 16 vCPUs (AMD EPYC).", "relaxation of the lowest candidates by B3LYP-D4 in C-PCM water, in PySCF, 2 runs (15 to 18 atoms): 111 to 174 s each on 8 vCPUs (AMD EPYC).", "vibrations by B3LYP-D4 in C-PCM water, in PySCF, 2 runs (15 to 18 atoms): 183 to 286 s each on 16 vCPUs (AMD EPYC).", "relaxation of the lowest candidates by B3LYP-D4 in C-PCM water, in PySCF, 3 runs (2 to 12 atoms): 12 to 105 s each on 4 vCPUs (AMD EPYC).", "vibrations by B3LYP-D4 in C-PCM water, in PySCF, 3 runs (2 to 12 atoms): 7 to 189 s each on 4 vCPUs (AMD EPYC).", "search by a learned potential (OrbMol-v2) plus a model of solvation, 2 runs (2 to 5 atoms): 11 to 16 s each on 4 vCPUs (AMD EPYC).", "def2-TZVPD single points in PySCF, in four functionals in SMD water, and in ωB97M-V also in C-PCM and a vacuum, 5 runs (2 to 18 atoms): 11 to 283 s each on 4 vCPUs (AMD EPYC, Intel Xeon)."]}